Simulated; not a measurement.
{"formula": "Sc9Sn3C2", "space_group": "P-3m1", "property": "electric field gradients and quadrupole couplings", "method": {"name": "r²SCAN", "program": "dft", "known_error": "In our tests on 74 crystals, none a known magnet or with a U, 83 quadrupole couplings lay typically 10% from the measured ones, but small ones can be far off, and in four salts with nearly degenerate d orbitals Fe's Mössbauer splittings were mostly 1.6 to 3 times too large."}, "notes": ["The gradients are for atoms at rest. Vzz is the tensor's principal value of largest size. A coupling is the size of eQVzz/h, for the isotope's tabulated quadrupole moment Q (Stone, IAEA, INDC(NDS)-0833, 2021). A site's number counts its element's sites in the structure's order.", "Spin–orbit coupling is left out, which can move the gradients at and beside Sn. In our tests it moved some heavy elements' by next to nothing, and Bi's in Bi₂Se₃ by over half.", "The gradients are those of the magnetic state, whose order, uneven filling of the orbitals or slight distortion can give a site a gradient or an asymmetry that the structure's symmetry forbids. Where it makes a site's atoms differ, the largest is given. An NQR line leaves out the hyperfine field of that order, which would split it."], "caution": "Some of these results are doubtful; see the notes after them.", "values": {"sites": {"Sc1": {"Vzz_1e21_V_per_m2": -11.0, "asymmetry": 0.02, "Vzz_axis": "towards a neighbouring C", "isotope": "45Sc", "quadrupole_coupling_size_MHz": 58.6, "highest_NQR_line_MHz": 12.5}, "Sc2": {"Vzz_1e21_V_per_m2": -7.22, "asymmetry": 0.01, "Vzz_axis": "towards a neighbouring C", "isotope": "45Sc", "quadrupole_coupling_size_MHz": 38.4, "highest_NQR_line_MHz": 8.23}, "Sn1": {"Vzz_1e21_V_per_m2": 1.26, "asymmetry": 0.0}, "Sn2": {"Vzz_1e21_V_per_m2": -0.55, "asymmetry": 0.0}, "C": {"Vzz_1e21_V_per_m2": -0.02}}}, "structure": {"cell": {"a": 6.399, "c": 7.847}, "sites": [["Sc", "3e", 0.5, 0, 0], ["Sc", "6i", 0.1683, 0.8317, 0.3311], ["Sn", "1a", 0, 0, 0], ["Sn", "2d", "1/3", "2/3", 0.6646], ["C", "2d", "1/3", "2/3", 0.1663]], "relaxed_in": "r²SCAN", "starting_structure": "a calculated one from the Alexandria database"}, "ground_state": {"method": "r²SCAN", "program": "dft", "energy_above_hull_meV_per_atom": 25, "magnetic_order": "ferromagnetic"}, "notes_on_the_results": {"notes": ["At Sn1, Sn2 and C, a coarser mesh of k-points may change the gradient by up to a quarter, or by 0.04 × 10²¹ V/m² where it is small.", "At C the asymmetry comes out as 0.00. Only Vzz is given as a value, and it shows only that the gradient is near zero, since in a metal so small a one may be mostly the k-mesh's noise.", "The remaining notes are on the crystal's structure and ground state.", "DFT often gives a metal weak moments that the real one lacks, so this one's may not be real."]}, "run_times": {"this_property": ["r²SCAN single point with electric field gradients, 2 runs (14 atoms, spin-polarised): 24 s (448 k-points) and 39 s (800 k-points) on 16 vCPUs (AMD EPYC)."]}}